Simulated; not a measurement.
{"formula": "TaNbVRh", "space_group": "P4mm", "property": "Bader charges", "method": {"name": "r²SCAN, with Bader's analysis of the density", "program": "our DFT code", "known_error": "In our tests on over 100 crystals, our DFT code's and VASP's mean charges of an element differed by 0.01 e in the median, and by about 0.3 e at most, in perchlorates, where our DFT code's match a calculation with all the electrons."}, "notes": ["A Bader charge is not an oxidation state: in a salt it's usually smaller, and in an alloy it also counts how the atoms share the space.", "Our own script averages the atoms' charges, and gives any maximum of the density on a bond between two like atoms of a non-metal or metalloid to those atoms.", "Electrons between the atoms, as in an electride, count as an atom's unless the density has a maximum there.", "The values leave out spin–orbit coupling."], "caution": "The crystal's structure or ground state is in some doubt; see the notes after the results.", "values": {"mean_charges_e": {"Ta": 0.47, "Nb": 0.5, "V": 0.31, "Rh": -1.28}, "mean_basin_volumes_Å3": {"Ta": 16.2, "Nb": 15.7, "V": 12.0, "Rh": 18.8}}, "structure": {"cell": {"a": 3.153, "c": 6.317}, "sites": [["Ta", "1a", 0, 0, 0], ["Nb", "1a", 0, 0, 0.4834], ["V", "1b", 0.5, 0.5, 0.2431], ["Rh", "1b", 0.5, 0.5, 0.7466]], "relaxed_in": "r²SCAN", "starting_structure": "a calculated one from the Alexandria database"}, "ground_state": {"method": "r²SCAN", "program": "our DFT code", "energy_above_hull_meV_per_atom": 53, "magnetic_order": "ferromagnetic", "kind_of_order_is_decided_in_this_method": false}, "notes_on_the_results": {"notes": ["The remaining notes are on the crystal's structure and ground state.", "The magnetic order is undecided, since the lowest states are too close to rank with confidence. DFT often gives a metal weak moments that the real one lacks, so this one's may not be real."]}, "run_times": {"this_property": ["Our DFT code, r²SCAN single point with Bader charges (4 atoms, 3,388 k-points, spin-polarised): 2.6 min on 4 vCPUs (AMD EPYC)."]}}